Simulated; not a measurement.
{"subject": "Segregation of Sb in place of Si to the coincidence interface of B20 CoSi(001) with Ta-terminated WC-type TaN(0001)", "series": ["Guests in place of Si at the coincidence interface of B20 CoSi(001) with Ta-terminated WC-type TaN(0001), in which the guest changes", "Sb in place of Si at the interfaces of CoSi (B20), in which the other material or the faces that meet changes"], "method": "Plane-wave PAW r²SCAN, at a cutoff of 510 eV, with no spin–orbit coupling, zero-point energy or entropy. The periodic cell has 307 sites and one guest for every 1.54 nm² of the interface, 8.8 Å from its images. Its size is fixed, and its second interface, whose atoms are held, is 11.5 Å away across the CoSi. The learned potential PET-MAD proposed forms at the interface from 97 starts. r²SCAN relaxed 7 of those forms, mostly the likeliest to be lowest. The perfect crystal, in a cell of 128 sites, was searched likewise. Throughout, the perfect crystal included, the guest replaces one Si atom. It may prefer another sort of site, which isn't compared here. A guest beside a vacancy wasn't tried, and a large one may lie lower there. Nor was it tried on the sites of the TaN or inside that, where it may lie lower. Relaxations ran to 0.015 eV/Å, looser than the program's default, on 3 k-points with a Gaussian smearing of 0.25 eV. Each energy is a single point on 18 k-points, at a smearing of 0.15 eV, with a search for lower electronic states, extrapolated to no smearing. In those the program solves a few k-points and interpolates to the rest, which isn't its default, and the search's trials take a coarser mesh. The other cells' meshes are about as dense. The other methods are such single points on r²SCAN's lowest structures, scaled to their own volume of CoSi: PBEsol (480 eV, lengths × 1.0007) and RPBE (480 eV, lengths × 1.0174). Neighbours are an element's atoms up to 1.25 times as far as its nearest. A segregation energy is a form's energy less that of the guest's lowest form in the perfect crystal, so a negative one means that the interface binds it. Whether the guest would dissolve or precipitate isn't tested.", "known_errors": "In our tests on 6 cases at interfaces, twice the area moved the lowest segregation energy by 0.04 eV on average (8% of the mean size, and at most 0.11 eV), and the change in the work of separation by 0.07 eV on average (8% of the mean size, and at most 0.18 eV). Harder searches on other potentials found a form over 0.05 eV lower, in the bulk or at the interface, in none of 20 random cases, and on the faces in 4 of 20. None of those tests had a compound wire or SiO2. ", "lab_check": "Too few measurements could be compared to pass or fail our segregation energies at interfaces. Against the only one, a loosely measured enthalpy at Al's interface with Al₂O₃, r²SCAN bound the guest too weakly, by 57% of the measured size.", "clean_interface": {"method": "r²SCAN", "surface_cells_of_wire_and_partner": [8, 21], "angle_between_their_shortest_lattice_vectors_deg": 0.0, "wire_strain_percent": 0, "partner_principal_strains_percent": [-0.5, -1.5], "wire_thickness_A": 11.5, "partner_thickness_A": 10.9, "wire_atoms_in_a_full_layer": 32, "wire_atoms_added_at_the_interface": 0, "wires_outer_layers": [{"atoms": 32, "spacing_from_the_partners_first_layer_A": 2.45}], "pairs_across_the_interface": {"Co-N": {"shortest_A": 3.55}, "Co-Ta": {"shortest_A": 2.39, "within_3.55_A": {"pairs_per_nm2": 27.3, "mean_A": 2.94}}, "Si-N": {"shortest_A": 3.57}, "Si-Ta": {"shortest_A": 2.43, "within_3.37_A": {"pairs_per_nm2": 27.3, "mean_A": 2.88}}}, "work_of_separation_J_m2": 4.14, "work_of_parting_one_layer_within_the_wire_J_m2": 3.03, "doubts": ["Some of these results are doubtful; see the notes after them."], "found_by": "learned potentials' searches over translations and the number of the wire's formula units, with the lowest forms relaxed in r²SCAN. The orientation and termination were chosen, and the interface was kept sharp.", "notes_on_the_results": {"doubts": ["It has an electronic state 0.25 eV a cell below the one in which it was relaxed."]}}, "doubts": ["Some of these results are doubtful; see the notes after them."], "in_the_perfect_crystal": [{"form": "in place of Si", "r²SCAN": {"site_without_the_guest": {"neighbours": "7 Co at a mean 2.35 Å and 6 Si at a mean 2.71 Å", "Voronoi_volume_A3": 10.6}, "guest_to_neighbours_A": {"Co": [2.4, 2.41, 2.41, 2.41, 2.47, 2.47, 2.47], "Si": [2.79, 2.79, 2.79, 2.79, 2.79, 2.79]}, "guest_Voronoi_volume_A3": 11.7, "largest_move_of_the_host_A": 0.11, "guest_Bader_charge_e": 0.37}}], "at_the_interface": [{"form": "in place of Si, 1.4 Å from the plane", "such_places_per_nm2": 0.65, "r²SCAN": {"site_without_the_guest": {"neighbours": "6 Co at a mean 2.44 Å, 5 Si at a mean 2.84 Å and 3 Ta at a mean 3.00 Å", "Voronoi_volume_A3": 12.5}, "guest_to_neighbours_A": {"Co": [2.4, 2.43, 2.47, 2.55, 2.61, 2.76], "Si": [2.84, 2.86, 2.94, 2.97, 3.02], "Ta": [2.89, 3.02, 3.12]}, "guest_Voronoi_volume_A3": 13.8, "largest_move_of_the_host_A": 0.15, "guest_Bader_charge_e": 0.08, "segregation_energy_eV": -1.18}}, {"form": "in place of Si, 1.3 Å from the plane", "such_places_per_nm2": 0.65, "r²SCAN": {"site_without_the_guest": {"neighbours": "5 Co at a mean 2.39 Å, 5 Si at a mean 2.87 Å and 3 Ta at a mean 2.90 Å", "Voronoi_volume_A3": 12.6}, "guest_to_neighbours_A": {"Co": [2.4, 2.45, 2.47, 2.48, 2.59, 2.9], "Si": [2.72, 2.73, 3.0, 3.05, 3.11], "Ta": [2.86, 3.0, 3.12]}, "guest_Voronoi_volume_A3": 13.8, "largest_move_of_the_host_A": 0.16, "guest_Bader_charge_e": 0.06, "segregation_energy_eV": -1.11}}, {"form": "in place of Si, 1.5 Å from the plane", "such_places_per_nm2": 0.65, "r²SCAN": {"site_without_the_guest": {"neighbours": "6 Co at a mean 2.42 Å, 5 Si at a mean 2.83 Å and 3 Ta at a mean 3.07 Å", "Voronoi_volume_A3": 12.4}, "guest_to_neighbours_A": {"Co": [2.38, 2.41, 2.5, 2.51, 2.52, 2.84], "Si": [2.81, 2.83, 2.98, 2.98, 3.02], "Ta": [2.91, 3.01, 3.22]}, "guest_Voronoi_volume_A3": 13.8, "largest_move_of_the_host_A": 0.19, "guest_Bader_charge_e": 0.15, "segregation_energy_eV": -1.09}}, {"form": "in place of Si, 1.4 Å from the plane (the roomiest site)", "such_places_per_nm2": 0.65, "r²SCAN": {"site_without_the_guest": {"neighbours": "5 Co at a mean 2.39 Å, 4 Si at a mean 2.78 Å and 3 Ta at a mean 2.98 Å", "Voronoi_volume_A3": 12.7}, "guest_to_neighbours_A": {"Co": [2.4, 2.43, 2.46, 2.49, 2.6, 2.96], "Si": [2.65, 2.67, 3.06, 3.07, 3.13], "Ta": [2.84, 2.96, 3.31]}, "guest_Voronoi_volume_A3": 13.9, "largest_move_of_the_host_A": 0.17, "guest_Bader_charge_e": 0.12, "segregation_energy_eV": -1.04}}, {"form": "in place of Si, 1.6 Å from the plane", "such_places_per_nm2": 0.65, "r²SCAN": {"site_without_the_guest": {"neighbours": "6 Co at a mean 2.39 Å, 5 Si at a mean 2.76 Å and 3 Ta at a mean 3.18 Å", "Voronoi_volume_A3": 12.0}, "guest_to_neighbours_A": {"Co": [2.39, 2.4, 2.41, 2.52, 2.61, 2.73], "Si": [2.79, 2.8, 2.94, 2.95, 2.96], "Ta": [2.81, 3.2, 3.34]}, "guest_Voronoi_volume_A3": 13.5, "largest_move_of_the_host_A": 0.24, "guest_Bader_charge_e": 0.15, "segregation_energy_eV": -0.83}}, {"form": "in place of Si, 1.6 Å from the plane", "such_places_per_nm2": 0.65, "r²SCAN": {"site_without_the_guest": {"neighbours": "6 Co at a mean 2.36 Å, 5 Si at a mean 2.77 Å and 2 Ta at a mean 3.08 Å", "Voronoi_volume_A3": 11.9}, "guest_to_neighbours_A": {"Co": [2.36, 2.4, 2.48, 2.48, 2.53, 2.69], "Si": [2.82, 2.85, 2.91, 2.93, 2.94], "Ta": [2.82, 3.21, 3.42]}, "guest_Voronoi_volume_A3": 13.4, "largest_move_of_the_host_A": 0.21, "guest_Bader_charge_e": 0.15, "segregation_energy_eV": -0.76}}, {"form": "in place of Si, 3.4 Å from the plane (the tightest site)", "such_places_per_nm2": 0.65, "r²SCAN": {"site_without_the_guest": {"neighbours": "7 Co at a mean 2.33 Å and 6 Si at a mean 2.75 Å", "Voronoi_volume_A3": 10.4}, "guest_to_neighbours_A": {"Co": [2.35, 2.35, 2.36, 2.4, 2.48, 2.51, 2.56], "Si": [2.71, 2.77, 2.79, 2.84, 2.85, 3.12]}, "guest_Voronoi_volume_A3": 11.9, "largest_move_of_the_host_A": 0.2, "guest_Bader_charge_e": 0.38, "segregation_energy_eV": 0.13}}], "lowest_form": {"segregation_energy_eV": {"r²SCAN": -1.18, "PBEsol": -1.18, "RPBE": -1.15}, "agreement": "The methods agree on the sign. In r²SCAN, PBEsol and RPBE the interface binds the guest. They span 0.03 eV, or 3% of the largest."}, "cohesion": {"method": "The cell is parted between its two materials by 13 Å of vacuum, with a dipole correction, and relaxed. The change in the work of separation is the guest's energy on the faces less that in its lowest form at the interface (Rice and Wang's measure), so a positive one strengthens it and a negative one embrittles it. This is ideal brittle parting, with no plasticity, and it matters only as far as the guest gathers there. r²SCAN relaxed 5 of the potential's forms on the faces. The two materials stay joined at the cell's second interface.", "lab_check": "This sort missed its lab check, of the sign of a guest's effect on adhesion. With the guest in the lowest form that counted on either face, r²SCAN (in some cases r²SCAN+rVV10) had the right sign in 12 of 13 cases where it lowers a measured adhesion, and in 6 of 11 where it raises one (3 of 11 before we found values on oxides' faces unsound, and stopped counting them). With the guest kept on the wire's face those were 9 of 13 and 9 of 11. Most of the measurements are loose, and a bare face can be far more reactive than a real one.", "doubts": ["Some of these results are doubtful; see the notes after them."], "with_the_guest_on_the_face_of_the_wire": {"form": "in place of Si, 0.6 Å beyond the outermost plane of the face of CoSi", "r²SCAN": {"site_without_the_guest": {"neighbours": "5 Co at a mean 2.35 Å and 3 Si at a mean 2.67 Å"}, "guest_off_that_site_A": 0.6, "guest_to_neighbours_A": {"Co": [2.56, 2.56, 2.6, 2.69, 2.83], "Si": [2.9, 2.98, 3.15]}, "largest_move_of_the_host_A": 0.15, "guest_Bader_charge_e": 0.1, "change_in_work_function_eV": -0.06, "segregation_energy_eV": -3.12}, "change_in_work_of_separation_eV_per_guest": {"r²SCAN": -1.94, "PBEsol": -1.7, "RPBE": -1.7}, "at_this_coverage": {"r²SCAN": {"J_m2": -0.2, "percent_of_the_clean_work": -4.9}}, "agreement": "The methods agree on the sign. In r²SCAN, PBEsol and RPBE it lowers the work of separation of the interface. They span 0.24 eV, or 12% of the largest."}, "with_the_guest_on_the_face_of_the_other_material": {"form": "2.2 Å beyond the outermost plane of the face of TaN, with one Si site left empty on the other face", "r²SCAN": {"site_without_the_guest": {"neighbours": "6 Co at a mean 2.38 Å and 5 Si at a mean 2.76 Å"}, "guest_to_neighbours_A": {"Ta": [2.82, 2.83, 2.83], "N": [3.69]}, "largest_move_of_the_host_A": 0.09, "guest_Bader_charge_e": -0.62, "change_in_work_function_eV": -0.04, "segregation_energy_eV": -3.06}, "change_in_work_of_separation_eV_per_guest": {"r²SCAN": -1.88, "PBEsol": -0.86, "RPBE": -1.51}, "at_this_coverage": {"r²SCAN": {"J_m2": -0.2, "percent_of_the_clean_work": -4.7}}, "agreement": "The methods agree on the sign. In r²SCAN, PBEsol and RPBE it lowers the work of this parting, which isn't the easiest. They span 1.02 eV, or 54% of the largest."}, "notes_on_the_results": {"doubts": ["In r²SCAN and RPBE, on the faces, the cell without the guest is magnetic, which may be an artefact.", "The clean CoSi parts more easily within itself, so this isn't where the joint would break, and its own atoms may also gain by staying on the other face."]}}, "structure": {"about": "The lowest form at the interface, relaxed in r²SCAN, in Å, from the guest outwards. The interface is normal to z.", "cell": [[8.764, 0.0, 0.0], [-4.382, 17.529, 0.0], [-0.312, -1.051, 22.454]], "atoms": "Sb 0.00 0.00 0.00; Co 2.35 0.16 0.48; Co -2.38 0.12 0.45; Co 0.87 -2.28 -0.37; Co -1.33 1.34 -1.72; Co 0.85 2.44 -0.32; Co -0.06 -0.93 -2.60; Si -1.44 -2.42 0.39; Si -1.46 2.43 0.35; Ta -0.11 1.51 2.46; Si 2.20 -0.88 -1.75; Si -2.22 -0.87 -1.77; Ta 1.35 -1.02 2.50; Si 0.81 1.40 -2.55; Ta -1.55 -0.93 2.54; Si 3.03 -2.15 0.38; Co 3.03 1.35 -1.73; Co -1.34 -3.18 -1.72; N -0.10 -0.14 3.98; Si 3.10 2.48 0.31; Ta 2.77 1.50 2.59; Si 0.81 -3.10 -2.55; Co -3.52 -2.18 -0.41; Ta -3.05 1.59 2.43; Ta -0.09 -3.47 2.39; Co -3.53 2.33 -0.55; Si 4.38 0.04 -0.35; Co 2.12 0.01 -3.85; Co -0.06 3.51 -2.75; Co -2.25 0.00 -3.88; Si -0.01 -4.53 -0.23; Si -0.04 4.57 0.09; Si 2.13 3.61 -1.85; Si -2.18 3.58 -1.89; Si -3.57 1.35 -2.60; Co 3.08 -3.15 -1.69; Si -0.02 -0.05 -4.73; Si -1.38 2.15 -3.98; Si -1.37 -2.25 -3.94; N 1.33 2.35 3.97; Ta 1.33 3.96 2.42; N -1.58 2.36 3.92; N 2.81 -0.16 3.95; N -3.04 -0.11 3.92; N 1.35 -2.64 3.99; Ta -1.57 4.04 2.47; Co 2.18 -4.47 0.43; Ta 4.29 -0.93 2.38; N -1.58 -2.63 3.95; Co 4.32 -0.92 -2.60; Ta 2.79 -3.44 2.58; Co -2.20 -4.62 0.43; Ta -3.03 -3.36 2.45; Co -2.38 4.60 0.25; Co 2.27 4.69 0.29; Co 0.86 -2.20 -4.79; Co 0.86 2.21 -4.84; Si 2.98 2.16 -3.97; Si 3.01 -2.25 -3.93; Ta -0.12 1.54 5.37; Ta 1.35 -0.96 5.41; Ta -1.58 -0.96 5.39; Co -0.07 -5.33 -2.73; Si 2.22 -5.28 -1.85; Si -2.22 -5.31 -1.84; Co -1.28 5.67 -1.89; Si 4.38 -4.43 -0.14; N -0.11 4.88 3.89; Ta 2.80 1.54 5.39; Co 2.13 -4.38 -3.96; Si -4.40 4.46 -0.56; Co -4.46 3.50 -2.74; Co -2.25 -4.39 -3.97; Co -3.51 -2.19 -4.80; Co -1.33 1.25 -6.07; Ta -3.04 1.55 5.35; Co 2.12 4.41 -4.05; Co -3.50 2.21 -4.84; N 4.27 -2.59 3.95; Co -2.22 4.40 -4.06; Ta -0.12 -3.46 5.37; Si 0.81 5.73 -2.71; N -4.51 2.38 3.91; N -0.10 -5.11 3.92; Si 4.38 -0.04 -4.72; Ta -4.51 4.03 2.30; Si 2.17 -0.87 -6.05; Ta 1.30 -5.96 2.37; Si -0.01 4.35 -4.91; Si -0.01 -4.44 -4.84; Si 5.20 -3.10 -2.56; Ta -1.57 -5.87 2.53; Si -2.19 -0.88 -6.16; Co 0.88 -6.59 -0.63; Co 0.82 6.66 -0.53; N 2.80 4.85 3.84; Ta 1.34 4.05 5.33; N -0.11 -0.13 6.84; Si -1.42 6.71 0.16; Ta -1.59 4.05 5.32; Co 3.07 1.27 -6.04; Si -1.25 -6.79 0.22; N -3.05 4.89 3.82; Ta -0.09 6.49 2.38; Ta 4.27 -0.95 5.37; Co -1.33 -3.10 -6.09; Ta 2.81 -3.46 5.40; N 2.80 -5.14 3.90; Co -0.10 -0.94 -6.99; Ta -3.04 -3.45 5.37; Si 0.76 1.34 -6.91; N -3.05 -5.08 3.91; Si -3.55 5.72 -2.83; Si 2.96 -6.69 0.29; N 1.34 2.38 6.81; N -1.58 2.39 6.79; Co 4.33 -5.33 -2.71; N 2.80 -0.13 6.85; N 1.34 -2.63 6.85; N -3.04 -0.12 6.82; Si 2.17 3.51 -6.24; N -1.58 -2.63 6.82; Co 3.08 -3.10 -6.09; Si -2.18 3.48 -6.29; Co -3.45 6.64 -0.81; Ta -3.07 6.58 2.25; Si 0.79 -3.02 -6.96; Ta 4.29 -5.86 2.36; Co -1.36 -7.51 -1.93; Si -1.35 6.54 -4.17; Si -3.52 1.29 -6.93; Si -4.39 4.35 -4.90; Si 4.40 -4.42 -4.83; Si -1.38 -6.61 -4.13; Co -0.08 3.42 -7.14; Si 0.83 -7.44 -2.77; Ta -4.50 4.06 5.28; Ta 1.34 -5.96 5.32; Ta -1.58 -5.96 5.34; Co 4.34 -0.89 -6.89; Co 0.87 -6.56 -4.98; Co -5.72 5.72 -1.98; N -0.12 4.88 6.75; Co 0.87 6.60 -5.04; Co 2.07 0.05 -8.09; Co 3.09 -7.53 -1.84; Si 3.03 -6.61 -4.10; Co -0.05 7.85 -2.87; Ta -0.12 1.55 8.26; Si 2.14 7.89 -2.00; Ta -0.12 6.56 5.28; Si 2.19 -5.23 -6.25; Co 5.23 -6.62 -0.46; N -1.58 7.38 3.81; Si -2.14 7.92 -2.04; N 4.26 -2.62 6.83; N 1.32 7.43 3.87; Ta -1.58 -0.95 8.28; Ta 1.34 -0.96 8.32; N -4.50 2.38 6.79; Si -2.19 -5.21 -6.34; N -0.11 -5.13 6.79; Co -1.31 5.65 -6.30; Co -2.18 0.05 -8.34; Si -5.46 6.67 0.07; N 1.35 -7.63 3.84; N -1.58 -7.62 3.86; Si -0.03 8.75 0.01; Ta -0.14 -8.47 2.27; N 2.80 4.89 6.74; N -3.05 4.90 6.73; Ta 2.80 1.55 8.28; Co -0.09 -5.26 -7.16; Ta -3.04 1.56 8.25; Ta -3.05 6.56 5.24; Ta -0.11 -3.47 8.27; N 2.80 -5.13 6.79; Co 1.99 -8.76 0.21; Co 3.08 5.65 -6.27; Co -4.40 3.44 -7.05; Co -3.49 6.59 -5.04; N -3.04 -5.13 6.78; Si 0.05 0.06 -9.05; Ta 4.26 -5.95 5.32; Si 3.03 -2.14 -8.27; Si 3.02 2.13 -8.34; Si 0.81 5.70 -7.14; Ta -6.01 6.57 2.44; Ta 2.84 -8.45 2.43; Ta 1.34 4.05 8.21; Si 5.26 -3.00 -7.00; Si -1.34 -2.04 -8.96; Ta -1.59 4.06 8.22; Si -1.35 2.15 -8.96; Ta 4.27 -0.96 8.28; Co 1.02 -2.02 -9.11; Ta 2.80 -3.46 8.30; Co 0.98 2.16 -9.15; Ta -3.04 -3.47 8.25; N -4.51 7.40 3.80; Si 5.19 -7.46 -2.70; Co -4.44 7.86 -2.90; N 4.26 -7.58 3.87; Co 2.14 -4.26 -8.29; Si -5.77 6.56 -4.19; Co 2.15 4.37 -8.38; N -0.12 -0.13 9.75; Co 5.25 -6.54 -4.99; Si -3.53 5.67 -7.14; Co -2.22 -4.21 -8.55; Si -4.39 8.72 -0.66; Co -2.21 4.34 -8.50; Si 4.10 0.04 -8.94; Co 4.34 -5.21 -7.12; Co -1.31 -7.46 -6.29; Co 2.12 8.79 -4.14; Ta -0.12 -8.46 5.26; Co -2.23 8.79 -4.14; Co -3.64 -1.92 -9.13; Co -3.62 2.00 -9.12; N 1.33 2.39 9.68; Si 0.01 8.74 -5.00; N 1.34 7.39 6.72; N -1.59 2.43 9.67; Si 0.05 -4.17 -9.20; N -1.59 7.39 6.72; N 2.80 -0.11 9.76; N -3.02 -0.08 9.69; N -1.59 -2.63 9.69; Si 0.05 4.29 -9.24; Ta -4.51 4.06 8.18; N 1.35 -2.63 9.77; Co 3.08 -7.46 -6.30; Ta 1.34 -5.97 8.23; N 1.34 -7.63 6.74; Ta -1.58 -5.97 8.22; N -1.58 -7.64 6.74; Ta -5.97 6.56 5.28; Si 0.82 -7.40 -7.15; Ta 2.80 -8.46 5.29; Si -2.18 7.91 -6.40; Si 2.19 7.91 -6.41; Ta 5.70 -8.43 2.41; Ta -0.13 6.56 8.16; Co -0.05 7.86 -7.25; N -0.12 4.88 9.63; Co -6.50 8.65 0.20; Si 4.27 -4.09 -9.16; Ta -3.05 6.57 8.17; N -4.51 2.40 9.67; N -4.50 7.39 6.71; N 4.27 -2.66 9.73; N -0.11 -5.17 9.68; Si -4.38 8.73 -5.01; Ta 4.26 -5.98 8.20; Si -4.43 4.14 -9.20; N 4.26 -7.64 6.74; Si -1.36 6.58 -8.78; Si -1.34 -6.50 -8.87; N 2.78 4.90 9.61; Si 3.02 -6.46 -8.59; Ta -0.15 1.58 11.09; N -3.04 4.93 9.62; Ta 1.69 0.09 -11.14; N 2.81 -5.14 9.68; N -3.03 -5.17 9.62; Ta -1.62 -1.01 11.19; Co 0.92 -6.42 -9.32; Co 0.85 6.55 -9.36; Ta 5.72 -8.45 5.29; Co -4.43 7.83 -7.22; Si 5.24 -7.37 -7.16; Ta -3.04 1.62 11.14; Ta -0.14 -3.50 11.12; Ta -0.12 -8.47 8.17; Ta 3.14 -2.46 -11.17; Co -3.53 6.42 -9.36; Ta 3.12 2.62 -11.19; Ta 1.37 4.06 11.14; Ta 4.29 -0.94 11.12; Ta -1.61 4.15 11.18; Ta -5.97 6.56 8.18; Ta -3.02 -3.56 11.15; Ta 2.80 -8.47 8.20; N 1.33 7.37 9.57; N -1.59 7.41 9.59; Si -5.72 6.47 -8.74; N 1.35 -7.63 9.65; N -1.59 -7.66 9.60; Co 5.17 -6.34 -9.34; Co -2.22 8.86 -8.52; Co 2.18 8.86 -8.56; Ta -4.52 4.15 11.00; Ta 1.35 -5.94 11.17; Ta -0.12 6.57 10.97; Ta -1.59 -6.05 11.16; Si 0.01 8.90 -9.28; N -4.50 7.38 9.60; N 4.26 -7.69 9.63; Ta 5.72 -8.48 8.18; Ta 4.31 -6.03 11.00; Ta -3.05 6.65 11.09; Si -4.35 8.72 -9.29; Ta -0.15 -8.45 11.01; Ta -5.98 6.55 11.15; Ta 2.79 -8.46 11.18; Ta 5.74 -8.55 11.10"}, "notes_on_the_results": {"doubts": ["r²SCAN gives CoSi moments here that are probably that functional's error, and which have moved its values at such interfaces by up to about 30%. So the other methods are the better guide.", "In r²SCAN, at the interface, the cell without the guest is magnetic, which may be an artefact."]}, "run_times": ["relaxations with the learned potential PET-MAD, which propose the guest's sites, 3 runs (128 to 307 atoms): 85 to 939 s each on 16 vCPUs (AMD EPYC).", "r²SCAN relaxation, 2 runs (128 atoms): 131 to 231 s each on 8 vCPUs (AMD EPYC).", "r²SCAN single point, with a search for lower electronic states, in the DFT code, 3 runs (128 to 307 atoms): 32 to 782 s each on one H200.", "r²SCAN single point, with a search for lower electronic states, in the DFT code (128 atoms): 546 s on 16 vCPUs (AMD EPYC).", "PBEsol stresses of the perfect crystal, for its lattice, in the DFT code (8 atoms): 11 s on 16 vCPUs (AMD EPYC).", "PBEsol single point, with a search for lower electronic states, in the DFT code (128 atoms): 305 s on 16 vCPUs (AMD EPYC).", "PBEsol single point, with a search for lower electronic states, in the DFT code, 3 runs (128 to 307 atoms): 21 to 96 s each on one H200.", "RPBE stresses of the perfect crystal, for its lattice, in the DFT code (8 atoms): 11 s on 16 vCPUs (AMD EPYC).", "RPBE single point, with a search for lower electronic states, in the DFT code (128 atoms): 354 s on 16 vCPUs (AMD EPYC).", "RPBE single point, with a search for lower electronic states, in the DFT code, 4 runs (128 to 307 atoms): 24 to 172 s each on one H100.", "r²SCAN relaxation, 2 runs (307 atoms): 26 to 288 s each on one H200.", "r²SCAN relaxation, 7 runs (307 atoms): 659 to 1,477 s each on 16 vCPUs (AMD EPYC, Intel Xeon).", "r²SCAN relaxation, 7 runs (307 atoms): 24 to 393 s each on one H100.", "r²SCAN single point, with a search for lower electronic states, in the DFT code, 9 runs (307 atoms): 149 to 550 s each on one H100.", "PBEsol single point, with a search for lower electronic states, in the DFT code, 3 runs (307 atoms): 39 to 139 s each on one H100.", "RPBE single point, with a search for lower electronic states, in the DFT code, 2 runs (307 atoms): 68 to 130 s each on one H200."]}